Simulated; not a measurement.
{"series": "The hops that limit the travel of guests between the sites in zinc-blende BN, at the charge -1", "what_changes": "the guest", "about": "These values are gathered from the members' own records, and the series may have further members that aren't given here. A pair of members is compared in the methods that have both. The methods disagree on it if two put it in opposite orders, each by more than any stated margin, and it's otherwise too close to tell if one is within that margin. Signs are counted likewise. A percentage is null where the mean size is within the margin. Agreement between methods doesn't show that they're right.", "quantities": [{"quantity": "the migration volume, in Å³", "methods_and_checks": ["Plane-wave PAW DFT, from supercells' stresses, with each method on its own lattice. This kind missed its check against measurements. The main methods missed five measured migration volumes, all small, by 93% of their mean size on average. Only one was in a host with a gap, germanium, where r²SCAN has the right sign but over twice the size. No saddle's anisotropy was checked. A migration volume can depend on the supercell's size, mostly in oxides and Ge. In r²SCAN a larger supercell changed 13 of 77 migration volumes by over 10% and 0.5 Å³, with a median of 19% among those. Ten of them were among the 32 in oxides, and two among the five in Ge."], "members": [{"member": "an interstitial As", "note": "The atom that moves most is N. In its lowest form the added As has taken a site of N, and the lattice nearby has made room for the N that it ousted.", "r²SCAN": 0.2, "HSE06": 0.2, "PBEsol": 0.1}, {"member": "an interstitial Au", "note": "The atom that moves most is N. In its lowest form the added Au has taken a site of B, and the lattice nearby has made room for the B that it ousted.", "r²SCAN": 2.8, "HSE06": 2.4, "PBEsol": 2.6}, {"member": "an interstitial Br", "note": "The atom that moves most is N. In its lowest form the added Br has taken a site of N, and the lattice nearby has made room for the N that it ousted.", "r²SCAN": -2.4, "HSE06": -2.3, "PBEsol": -1.4}, {"member": "an interstitial F", "r²SCAN": 2.0, "HSE06": 1.8, "PBEsol": 1.5}, {"member": "an interstitial H", "r²SCAN": 2.0, "HSE06": 2.0, "PBEsol": 2.1}, {"member": "an interstitial Sb", "note": "The atom that moves most is B. In its lowest form the added Sb has taken a site of B, and the lattice nearby has made room for the B that it ousted.", "r²SCAN": 5.7, "HSE06": 5.5, "PBEsol": 5.3}], "agreement": {"margin": 0.7, "all methods": {"on_each_member's_sign": {"agree": 5, "disagree": 0, "too_close_to_tell": 1}, "on_each_pair's_order": {"agree": 12, "disagree": 0, "too_close_to_tell": 3}}, "HSE06 against r²SCAN": {"on_each_member's_sign": {"agree": 5, "disagree": 0, "too_close_to_tell": 1}, "on_each_pair's_order": {"agree": 12, "disagree": 0, "too_close_to_tell": 3}, "mean_difference": -0.117, "mean_absolute_difference_as_percent_of_the_mean_size": 6.0, "mean_absolute_difference_in_changes_between_members_as_percent_of_their_mean_size": 6.8}, "PBEsol against r²SCAN": {"on_each_member's_sign": {"agree": 5, "disagree": 0, "too_close_to_tell": 1}, "on_each_pair's_order": {"agree": 13, "disagree": 0, "too_close_to_tell": 2}, "mean_difference": -0.0167, "mean_absolute_difference_as_percent_of_the_mean_size": 15.2, "mean_absolute_difference_in_changes_between_members_as_percent_of_their_mean_size": 18.8}}}]}